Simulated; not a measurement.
{"subject": "A step of wet etching: the Si–O bond of Si(OSiH₃)₂F–OSiH₃, attacked in water by HF₂⁻ with NH₄⁺, with 3 further water molecules", "context": "The cluster is a free molecule that stands for one site of SiO₂, with no lattice to hold it. The etchant is met in buffered HF. Clusters and etchants are crossed systematically, so this needn't be a workable etch, and one step's rate isn't a film's etch rate.", "cluster_smiles": "F[Si:1](O[SiH3])(O[SiH3])[O:2][SiH3]", "etchant_smiles": "[F-:3].F.[NH4+]", "numbered_atoms": "1 is the centre, 2 leaves it, and 3 or an atom like it attacks. Protons on N, O, S and halogens are free to move, so the names are of the starting forms.", "total_charge": 0, "method": {"search": "A learned potential (OrbMol-v2), with a correction for the solvent that we fitted to DFT, searched at random for the complexes, intermediates and saddles, with protons passing directly or by way of the other molecules. It kept only paths on which the named etchant breaks the named bond, though a water may bind the centre too, and which leave the cluster's other bonds whole. So an attack by another of the molecules, on another bond or on a capping group may be faster. Most of that search ran on a quicker network that we taught to copy the potential, which then refined the lowest. All structures are closed shells, so no path by way of radicals, or of the solid's own electrons and holes, was searched.", "structures_and_vibrations": "B3LYP-D4 in PySCF, in a C-PCM continuum of water with SMD's radii (but at least 2 Å for metals), then converged the lowest candidates, followed each saddle downhill to both its ends by relaxations in short steps, and gave the vibrations, by differences of its forces. Its basis is def2-SVP on H to F, and def2-TZVP on heavier atoms without the main groups' f functions, with diffuse functions on N, chalcogens and halogens. Every structure, vibration and energy here is from DFT or beyond. ", "energies": "Final energies are single points by PySCF, in the def2-TZVPD basis with density fitting, in SMD's continuum of water at 25 °C, with SMD18's radii for Br and I and at least 2 Å for each metal. Elements past Kr have def2's scalar-relativistic core potentials, and there is no other relativity, no spin–orbit coupling and no counterpoise correction. The second continuum is C-PCM, with 1.2 times the van der Waals radii (1.32 Å for H, and at least 2.4 Å for metals) and no surface tensions. The values in a vacuum are on the same structures. There most ions with two or more negative charges don't bind their last electrons, which only the basis holds in. CCSD(T) is a composite estimate of its basis limit in a vacuum, with ωB97M-V's solvation energy added: Hartree–Fock in quadruple zeta, MP2's correlation extrapolated from triple and quadruple zeta (both by PySCF), and Psi4's DLPNO-CCSD(T) less its local MP2 in triple zeta, with its normal cut-offs, but for a tight one on pairs and looser ones on triples. The bases are jun-cc-pV(n+d)Z for H, B to F and Al to Cl, cc-pwCVnZ for the d block, and aug-cc-pwCVnZ less its highest diffuse shell for the heavier p block, with core potentials from Cu on. The d block's outer cores and the heavier p block's d shells are correlated, and other cores are frozen. On 14 small reactions of ours, the local approximation was 0.014 eV (0.6% of their mean size) from canonical CCSD(T) on average, and at most 0.04 eV (3%), and bound every complex a little too weakly.", "charges_and_bond_orders": "Charges, Wiberg's bond orders (both in intrinsic atomic orbitals) and frontier levels are ωB97M-V's in SMD. Atoms are numbered by their lines in that point's own structure, and angles are in degrees.", "free_energies": "A free energy adds to each method's energy the zero-point and thermal terms of a rigid rotor and harmonic oscillator, with Grimme's free-rotor entropy for soft modes, at 1 mol/L. Each state is the lowest arrangement that was found for it, with no symmetry number or entropy of conformers, so values are for one bond. Changes of conformer and of hydrogen bonds, the moves of protons away from an intermediate's centre or within the reactants' and products' complexes, and a metal's uptake of water are all taken to be fast.", "barriers_and_rates": "The barrier is the largest rise in free energy along the path, from the separate reactants, their complex, or any intermediate that is reached before that rise's top. B3LYP-D4, with estimated thermal terms, judges which minima off the path are so reached. But where such a minimum seemed deep enough to raise the barrier, and its way in lay within about 30 kJ/mol of that top, ωB97M-V at 25 °C settles it for all methods. Every method's barrier is along the path that is lowest by ωB97M-V, which needn't be its own lowest. Rates are Eyring's, with no tunnelling or recrossing. The continuum is that of pure water at 25 °C at every temperature, which is a rough stand-in for a hot or concentrated bath, and its own entropy is counted in the energy. Bringing molecules together costs a gas's entropy here, so a barrier from the separate reactants probably grows too fast with temperature, by roughly 15 kJ/mol in 100 K, and these rates give no reliable activation energy."}, "known_errors": "These calculations missed their check against measurements, in every method. On 31 measured rates of molecules in water, ωB97M-V's barriers are 13 kJ/mol (17%) off on average, which is over a hundredfold in rate. It orders 49 of 53 clearly different pairs of molecules' rates rightly, but its differences are about as far off as the measured ones are large. Against 19 etch rates of Si, Ge and their compounds, each taken as one site's barrier, it's 27 kJ/mol (30%) off, and orders only 16 of 21 clear pairs rightly, so it doesn't predict selectivities. Its 22 activation energies are 30 kJ/mol (51%) too low on average. No molecule tested an oxidation, fluoride's attack on Si, or any bond of Si or Ge but Si–O, and nothing tested HfO₂, ZrO₂, a low-k film or any III–V compound but AlN. For Si–O bonds, ωB97M-V's barriers are 13 kJ/mol (19%) too high on average for four methylsiloxanes with H₃O⁺ and OH⁻, but 30 (30%) too low against six etch rates of silica. In our own tests, three new searches in place of the one, with an earlier and less thorough way of following them up, moved 102 barriers by 4 kJ/mol (6%) on average, 13 of them by over 10, and by at most 26. Converging and vibrating the structures again in a triple-zeta basis on every atom moved 21 smaller cases' barriers by 1.2 kJ/mol (1.4%) on average, and by at most 4. The forces leave out the grid's response. Adding it, on a finer grid, moved 34 structures' free energies by 0.3 kJ/mol on average (0.4% of a typical barrier), and by at most 3.", "separate_reactants": {"about": "The zero of every level is the cluster alone at 1 mol/L, and the etchant together with its waters at 1 mol/L, each in the continuum. That leaves out the coming together of HF₂⁻ and NH₄⁺ from a dilute bath, whose free energy is +11 kJ/mol by ωB97M-V at 1 mol/L, from three waters round each.", "cluster": {"centre": "Si2", "centre's_charge": 2.02, "centre's_neighbours": [{"atoms": "Si2–O7", "group": "O(Si), which leaves", "length_ang": 1.605, "bond_order": 0.75, "charge": -1.02, "hydrogen_bonds_accepted": 0}, {"atoms": "Si2–F1", "group": "F", "length_ang": 1.605, "bond_order": 0.63, "charge": -0.58, "hydrogen_bonds_accepted": 0, "angle_from_the_leaving_atom": 107}, {"atoms": "Si2–O3", "group": "O(Si)", "length_ang": 1.606, "bond_order": 0.75, "charge": -1.02, "hydrogen_bonds_accepted": 0, "angle_from_the_leaving_atom": 112}, {"atoms": "Si2–O5", "group": "O(Si)", "length_ang": 1.606, "bond_order": 0.75, "charge": -1.02, "hydrogen_bonds_accepted": 0, "angle_from_the_leaving_atom": 112}], "highest_filled_eV": -11.24, "lowest_empty_eV": 0.705}, "etchant_with_its_waters": {"molecules": "HF₂⁻ + NH₄⁺ + 3 H₂O", "highest_filled_eV": -11.541}}, "mechanism": "associative: the centre takes a new group, and the bond breaks afterwards", "lowest_path_found": [{"point": "the reactants' complex", "molecules": "Si₄H₉O₃F + HF₂⁻ + NH₄⁺ + 3 H₂O", "free_energy_at_25_C_kJ_per_mol": {"ωB97M-V": 36.9, "PBE0-D3(BJ)": 38.3, "r²SCAN-D4": 36.9, "LC-ωPBE-D3(BJ)": 35.6, "ωB97M-V in C-PCM": 39.1}, "energy_without_thermal_terms_by_ωB97M-V_kJ_per_mol": -25.7, "centre": "Si2", "centre's_charge": 2.0, "centre's_neighbours": [{"atoms": "Si2–O7", "group": "O(Si), which leaves", "length_ang": 1.602, "bond_order": 0.76, "charge": -1.01, "hydrogen_bonds_accepted": 0}, {"atoms": "Si2–F1", "group": "F", "length_ang": 1.61, "bond_order": 0.62, "charge": -0.58, "hydrogen_bonds_accepted": 0, "angle_from_the_leaving_atom": 106}, {"atoms": "Si2–O3", "group": "O(Si)", "length_ang": 1.62, "bond_order": 0.73, "charge": -1.01, "hydrogen_bonds_accepted": 1, "angle_from_the_leaving_atom": 113}, {"atoms": "Si2–O5", "group": "O(Si)", "length_ang": 1.598, "bond_order": 0.76, "charge": -1.01, "hydrogen_bonds_accepted": 0, "angle_from_the_leaving_atom": 114}]}, {"point": "saddle 1", "what": "Between the two ends of its descents, Si2–F10 forms.", "unstable_mode_per_cm": "128i", "that_mode_mostly_changes": ["Si2–F10"], "free_energy_at_25_C_kJ_per_mol": {"ωB97M-V": 46.5, "PBE0-D3(BJ)": 50.4, "r²SCAN-D4": 40.0, "LC-ωPBE-D3(BJ)": 48.9, "ωB97M-V in C-PCM": 54.3}, "energy_without_thermal_terms_by_ωB97M-V_kJ_per_mol": -26.9, "centre": "Si2", "centre's_charge": 1.96, "centre's_neighbours": [{"atoms": "Si2–O7", "group": "O(Si), which leaves", "length_ang": 1.629, "bond_order": 0.71, "charge": -1.0, "hydrogen_bonds_accepted": 1}, {"atoms": "Si2–F1", "group": "F", "length_ang": 1.638, "bond_order": 0.58, "charge": -0.6, "hydrogen_bonds_accepted": 0, "angle_from_the_leaving_atom": 100}, {"atoms": "Si2–O3", "group": "O(Si)", "length_ang": 1.617, "bond_order": 0.76, "charge": -1.0, "hydrogen_bonds_accepted": 0, "angle_from_the_leaving_atom": 118}, {"atoms": "Si2–O5", "group": "O(Si)", "length_ang": 1.616, "bond_order": 0.74, "charge": -1.01, "hydrogen_bonds_accepted": 0, "angle_from_the_leaving_atom": 114}, {"atoms": "Si2–F10", "group": "F", "length_ang": 2.388, "bond_order": 0.14, "charge": -0.65, "hydrogen_bonds_accepted": 2, "angle_from_the_leaving_atom": 81}]}, {"point": "intermediate 1", "what": "an adduct", "molecules": "Si₄H₉O₃F₂⁻ + HF + NH₄⁺ + 3 H₂O", "free_energy_at_25_C_kJ_per_mol": {"ωB97M-V": 11.5, "PBE0-D3(BJ)": 17.2, "r²SCAN-D4": 6.3, "LC-ωPBE-D3(BJ)": 15.5, "ωB97M-V in C-PCM": 16.4}, "energy_without_thermal_terms_by_ωB97M-V_kJ_per_mol": -59.7, "centre": "Si2", "centre's_charge": 1.93, "centre's_neighbours": [{"atoms": "Si2–O7", "group": "O(Si), which leaves", "length_ang": 1.656, "bond_order": 0.7, "charge": -1.01, "hydrogen_bonds_accepted": 0}, {"atoms": "Si2–F1", "group": "F", "length_ang": 1.713, "bond_order": 0.48, "charge": -0.61, "hydrogen_bonds_accepted": 1, "angle_from_the_leaving_atom": 90}, {"atoms": "Si2–O3", "group": "O(Si)", "length_ang": 1.673, "bond_order": 0.66, "charge": -1.0, "hydrogen_bonds_accepted": 1, "angle_from_the_leaving_atom": 121}, {"atoms": "Si2–O5", "group": "O(Si)", "length_ang": 1.674, "bond_order": 0.66, "charge": -0.99, "hydrogen_bonds_accepted": 1, "angle_from_the_leaving_atom": 120}, {"atoms": "Si2–F9", "group": "F", "length_ang": 1.744, "bond_order": 0.46, "charge": -0.62, "hydrogen_bonds_accepted": 0, "angle_from_the_leaving_atom": 91}]}, {"point": "saddle 2", "what": "Between the two ends of its descents, Si2–O7 breaks and H24 moves from F9 to O7.", "unstable_mode_per_cm": "144i", "that_mode_mostly_changes": ["Si2–O7"], "free_energy_at_25_C_kJ_per_mol": {"ωB97M-V": 53.7, "PBE0-D3(BJ)": 60.4, "r²SCAN-D4": 51.9, "LC-ωPBE-D3(BJ)": 58.7, "ωB97M-V in C-PCM": 60.7}, "energy_without_thermal_terms_by_ωB97M-V_kJ_per_mol": -21.6, "centre": "Si2", "centre's_charge": 2.0, "centre's_neighbours": [{"atoms": "Si2–O7", "group": "OH(Si), which leaves", "length_ang": 2.272, "bond_order": 0.21, "charge": -0.88, "hydrogen_bonds_accepted": 0}, {"atoms": "Si2–F1", "group": "F", "length_ang": 1.638, "bond_order": 0.58, "charge": -0.6, "hydrogen_bonds_accepted": 0, "angle_from_the_leaving_atom": 177}, {"atoms": "Si2–O3", "group": "O(Si)", "length_ang": 1.611, "bond_order": 0.76, "charge": -1.01, "hydrogen_bonds_accepted": 0, "angle_from_the_leaving_atom": 83}, {"atoms": "Si2–O5", "group": "O(Si)", "length_ang": 1.627, "bond_order": 0.71, "charge": -1.01, "hydrogen_bonds_accepted": 1, "angle_from_the_leaving_atom": 81}, {"atoms": "Si2–F10", "group": "F", "length_ang": 1.602, "bond_order": 0.64, "charge": -0.57, "hydrogen_bonds_accepted": 0, "angle_from_the_leaving_atom": 80}], "other_changing_bonds": [{"atoms": "O7–H24", "length_ang": 1.037, "bond_order": 0.63}, {"atoms": "F9–H24", "length_ang": 1.422, "bond_order": 0.2}]}, {"point": "the products' complex", "molecules": "Si₃H₆O₂F₃⁻ + SiH₄O + NH₄⁺ + 3 H₂O", "free_energy_at_25_C_kJ_per_mol": {"ωB97M-V": 5.6, "PBE0-D3(BJ)": 13.2, "r²SCAN-D4": 6.1, "LC-ωPBE-D3(BJ)": 12.7, "ωB97M-V in C-PCM": 12.3}, "energy_without_thermal_terms_by_ωB97M-V_kJ_per_mol": -73.7, "centre": "Si2", "centre's_charge": 1.99, "centre's_neighbours": [{"atoms": "Si2–O7", "group": "OH(Si), which leaves", "length_ang": 4.184, "bond_order": 0, "charge": -0.91, "hydrogen_bonds_accepted": 1}, {"atoms": "Si2–F1", "group": "F", "length_ang": 1.724, "bond_order": 0.48, "charge": -0.63, "hydrogen_bonds_accepted": 0}, {"atoms": "Si2–O3", "group": "O(Si)", "length_ang": 1.665, "bond_order": 0.67, "charge": -1.02, "hydrogen_bonds_accepted": 1}, {"atoms": "Si2–O5", "group": "O(Si)", "length_ang": 1.67, "bond_order": 0.66, "charge": -1.0, "hydrogen_bonds_accepted": 1}, {"atoms": "Si2–F9", "group": "F", "length_ang": 1.639, "bond_order": 0.6, "charge": -0.6, "hydrogen_bonds_accepted": 0}, {"atoms": "Si2–F10", "group": "F", "length_ang": 1.69, "bond_order": 0.51, "charge": -0.64, "hydrogen_bonds_accepted": 0}]}], "barrier": {"at_25_C_kJ_per_mol": {"ωB97M-V": 53.7, "PBE0-D3(BJ)": 60.4, "r²SCAN-D4": 51.9, "LC-ωPBE-D3(BJ)": 58.7, "ωB97M-V in C-PCM": 60.7}, "range_over_the_methods_kJ_per_mol": 8.8, "that_range_as_percent_of_ωB97M-V's_barrier": 16, "by_ωB97M-V_it_runs": "from the separate reactants to saddle 2", "its_parts_by_ωB97M-V_kJ_per_mol": {"energy_in_a_vacuum": -9.0, "the_continuum": -12.6, "zero_point_energy": 13.3, "thermal_enthalpy": -2.9, "minus_T_times_entropy": 65.0}, "the_same_rise_by_the_structures'_B3LYP-D4_kJ_per_mol": 72.5}, "rates": [{"celsius": 25, "barrier_by_ωB97M-V_kJ_per_mol": 53.7, "log10_of_the_rate_per_second_with_1_mol_per_L_of_etchant_with_its_parts_together": {"ωB97M-V": 3.4, "PBE0-D3(BJ)": 2.2, "r²SCAN-D4": 3.7, "LC-ωPBE-D3(BJ)": 2.5, "ωB97M-V in C-PCM": 2.2}}, {"celsius": 80, "barrier_by_ωB97M-V_kJ_per_mol": 65.5, "log10_of_the_rate_per_second_with_1_mol_per_L_of_etchant_with_its_parts_together": {"ωB97M-V": 3.2, "PBE0-D3(BJ)": 2.2, "r²SCAN-D4": 3.4, "LC-ωPBE-D3(BJ)": 2.4, "ωB97M-V in C-PCM": 2.2}}], "net_reaction": {"about": "That bond's reaction with the neutral reagent, between separate molecules in the continuum with no explicit water, each at 1 mol/L but for water, which is pure. Against eight measured equilibria, ωB97M-V's net reactions are 28 kJ/mol (109%) too favourable for the four in which HF replaces a borate's OH, and 6 (47%) off on average for the rest. Against the NBS tables (Wagman et al., J. Phys. Chem. Ref. Data 11, Suppl. 2, 1982), ωB97M-V in SMD hydrates a lone HF 14 kJ/mol (43%) too weakly, and a water 4 kJ/mol (16%) too strongly, which by itself makes the side with HF too high.", "smiles": "F + F[Si](O[SiH3])(O[SiH3])O[SiH3] >> F[Si](F)(O[SiH3])O[SiH3] + O[SiH3]", "free_energy_at_25_C_kJ_per_mol": {"ωB97M-V": -23.7, "PBE0-D3(BJ)": -21.8, "r²SCAN-D4": -26.6, "LC-ωPBE-D3(BJ)": -19.7, "CCSD(T)": -23.1, "ωB97M-V in C-PCM": -20.4}, "energy_without_thermal_terms_by_ωB97M-V_kJ_per_mol": -16.1}, "other_saddles_or_held_points": {"about": "These are the structures' own B3LYP-D4 energies, with no thermal terms, above the reactants' complex. None is on the paths above.", "list": [{"between": ["an adduct", "an adduct"], "is_a_saddle": true, "energy_kJ_per_mol": 8.0, "changing_bonds_ang": ["O–H 1.25", "O–H 1.17"]}, {"between": ["the products' complex", "an adduct"], "is_a_saddle": true, "energy_kJ_per_mol": 14.1, "changing_bonds_ang": ["Si–O 2.43"]}, {"between": ["an adduct", "an adduct"], "is_a_saddle": true, "energy_kJ_per_mol": 15.8, "changing_bonds_ang": ["O–H 1.53", "O–H 1.03", "O–H 1.23", "O–H 1.19"]}, {"between": ["intermediate 1", "an adduct"], "is_a_saddle": true, "energy_kJ_per_mol": 25.8, "changing_bonds_ang": ["O–H 1.17", "O–H 1.25", "O–H 1.02", "O–H 1.57"]}, {"between": ["intermediate 1", "an adduct"], "is_a_saddle": true, "energy_kJ_per_mol": 27.7, "changing_bonds_ang": ["Si–F 2.20", "F–H 1.09", "O–H 1.27"]}, {"between": ["intermediate 1", "an adduct"], "is_a_saddle": true, "energy_kJ_per_mol": 32.6, "changing_bonds_ang": ["Si–F 2.22", "F–H 1.08", "O–H 1.29"]}]}, "starts_in_the_search": 9469, "series": ["Si–OSiH₃, with F or OSiH₃ on the centre, in which what changes is the number of OSiH₃ groups on the centre", "Si(OSiH₃)₂R–OSiH₃, in which what changes is the group R on the centre", "Si(OSiH₃)₂F–OSiH₃ with each etchant"], "structures_ang": {"the separate cluster": ["F -1.086 2.367 -0.563", "Si -0.433 0.937 -0.238", "O 0.934 1.213 0.558", "Si 2.558 0.988 0.772", "O -1.490 0.125 0.658", "Si -1.911 -0.629 2.069", "O -0.168 0.209 -1.644", "Si -0.313 -1.086 -2.662", "H 3.202 2.317 0.859", "H 2.765 0.236 2.030", "H 3.104 0.226 -0.376", "H -2.403 -1.984 1.737", "H -2.980 0.158 2.723", "H -0.724 -0.715 2.952", "H 1.004 -1.755 -2.765", "H -0.735 -0.583 -3.988", "H -1.322 -2.026 -2.122"], "the reactants' complex": ["F -1.663 -3.291 -0.260", "Si -1.348 -1.713 -0.288", "O -1.636 -1.192 1.219", "Si -2.532 -0.072 2.065", "O 0.191 -1.552 -0.686", "Si 1.774 -1.940 -0.925", "O -2.356 -1.082 -1.362", "Si -2.846 0.113 -2.393", "F 3.531 1.864 -1.526", "F 3.684 1.725 0.747", "N 1.242 1.032 1.771", "O 1.086 1.291 -2.392", "O -0.656 1.363 -0.300", "O 0.933 -1.723 2.551", "H -3.460 0.624 1.149", "H -1.608 0.887 2.707", "H -3.291 -0.806 3.102", "H 2.617 -0.932 -0.251", "H 2.040 -3.285 -0.364", "H 2.047 -1.944 -2.380", "H -1.700 0.606 -3.187", "H -3.468 1.218 -1.632", "H -3.851 -0.495 -3.295", "H 3.616 1.795 -0.393", "H 2.190 1.272 1.402", "H 1.217 0.045 2.100", "H 0.528 1.166 1.018", "H 1.019 1.649 2.557", "H 0.883 1.929 -3.092", "H 2.000 1.517 -2.092", "H -0.047 1.379 -1.083", "H -1.073 2.236 -0.288", "H -0.008 -1.757 2.301", "H 0.946 -1.926 3.499"], "saddle 1": ["F -1.862 1.982 1.656", "Si -0.693 1.406 0.663", "O 0.242 2.720 0.553", "Si 1.707 3.160 -0.092", "O -0.155 0.141 1.513", "Si -0.368 -0.667 2.939", "O -1.589 1.005 -0.638", "Si -1.944 1.574 -2.156", "F 0.890 -3.091 0.950", "F 1.063 0.682 -0.784", "N 2.590 -0.925 0.597", "O 0.271 -1.088 -2.467", "O -0.713 -2.860 -0.765", "O -2.922 -1.484 -0.052", "H 1.690 3.200 -1.569", "H 2.823 2.343 0.429", "H 1.904 4.551 0.393", "H 0.941 -1.220 3.347", "H -1.358 -1.751 2.755", "H -0.852 0.272 3.980", "H -0.715 2.015 -2.849", "H -2.876 2.720 -2.030", "H -2.599 0.472 -2.891", "H 1.994 -0.236 0.047", "H 2.867 -0.510 1.492", "H 3.436 -1.162 0.070", "H 0.610 -0.374 -1.852", "H 2.034 -1.786 0.770", "H -0.326 -2.229 -1.444", "H 1.039 -1.383 -2.977", "H 0.132 -2.980 0.170", "H -1.539 -2.412 -0.438", "H -3.138 -1.503 0.894", "H -2.583 -0.582 -0.215"], "intermediate 1": ["F 0.311 0.429 -0.833", "Si -0.293 0.570 0.764", "O -1.789 0.979 0.137", "Si -3.211 1.411 0.878", "O 0.058 -1.044 1.036", "Si -0.094 -1.970 2.407", "O 0.843 1.729 1.096", "Si 1.243 2.606 2.433", "F -0.935 0.704 2.380", "F -0.735 -2.062 -2.940", "N -1.891 0.429 -2.659", "O 2.965 0.704 -1.387", "O 3.251 -1.994 -1.705", "O 0.707 -2.584 -1.139", "H -4.162 1.691 -0.225", "H -3.040 2.633 1.696", "H -3.745 0.310 1.710", "H 0.442 -3.304 2.048", "H -1.512 -2.112 2.809", "H 0.701 -1.410 3.523", "H 1.642 1.725 3.557", "H 2.398 3.455 2.055", "H 0.124 3.479 2.863", "H -0.067 -2.293 -2.122", "H -2.859 0.430 -2.995", "H -1.861 0.669 -1.645", "H -1.353 1.126 -3.185", "H -1.466 -0.513 -2.799", "H 2.016 0.695 -1.141", "H 3.420 1.060 -0.608", "H 3.243 -1.006 -1.621", "H 3.499 -2.170 -2.626", "H 0.492 -1.981 -0.385", "H 1.659 -2.391 -1.379"], "saddle 2": ["F -0.957 1.304 -3.576", "Si -0.468 1.239 -2.014", "O -0.460 2.817 -1.685", "Si 0.268 3.949 -0.718", "O -1.623 0.259 -1.419", "Si -3.221 -0.095 -1.728", "O 0.271 1.070 0.128", "Si -0.790 0.931 1.402", "F 2.531 0.201 0.547", "F 0.955 0.551 -2.276", "N 0.188 -2.953 1.986", "O -0.194 -2.391 -0.741", "O 2.500 -1.980 -0.891", "O 2.153 -1.122 2.761", "H 1.718 3.677 -0.606", "H -0.357 3.972 0.622", "H 0.052 5.254 -1.382", "H -3.745 -0.762 -0.518", "H -3.957 1.162 -1.993", "H -3.310 -0.999 -2.896", "H -1.951 1.802 1.120", "H -1.255 -0.463 1.582", "H -0.110 1.377 2.642", "H 1.239 0.727 0.270", "H -0.033 -2.755 0.978", "H 0.549 -3.908 2.078", "H -0.664 -2.865 2.549", "H 0.910 -2.267 2.325", "H -0.634 -1.536 -0.876", "H 0.769 -2.216 -0.903", "H 2.574 -1.130 -0.378", "H 2.863 -1.782 -1.767", "H 2.335 -0.579 1.946", "H 1.854 -0.488 3.430"], "the products' complex": ["F 3.045 -0.123 -1.282", "Si 2.328 0.513 0.151", "O 1.511 1.658 -0.739", "Si 1.406 1.967 -2.361", "O 1.632 -0.971 0.477", "Si 1.599 -2.380 -0.402", "O -1.671 -0.201 -0.853", "Si -2.131 -0.373 -2.431", "F 3.835 0.835 0.707", "F 1.682 1.145 1.579", "N -1.025 2.092 0.626", "O -2.056 -2.061 0.989", "O -1.133 1.256 3.328", "O -0.066 -1.184 2.645", "H 2.708 2.415 -2.906", "H 0.413 3.058 -2.504", "H 0.929 0.781 -3.108", "H 0.767 -3.326 0.377", "H 2.959 -2.948 -0.553", "H 0.985 -2.170 -1.732", "H -3.530 -0.865 -2.524", "H -1.249 -1.320 -3.156", "H -2.029 0.970 -3.044", "H -0.759 0.355 3.176", "H -1.372 1.284 0.063", "H -0.035 2.232 0.372", "H -1.103 1.863 1.643", "H -1.567 2.933 0.409", "H -1.833 -2.950 0.674", "H -1.814 -0.946 -0.198", "H -1.357 -1.841 1.654", "H -2.033 1.104 3.656", "H 0.627 -1.037 1.958", "H 0.337 -1.765 3.308"]}, "run_times": ["search by a learned potential (OrbMol-v2) plus a model of solvation (34 atoms): 780 s on 32 vCPUs (AMD EPYC).", "convergence of saddles, with the descents to their ends, by B3LYP-D4 in C-PCM water, in PySCF, 9 runs (34 atoms): 403 to 1,424 s each on 16 vCPUs (AMD EPYC, Intel Xeon).", "relaxation of the lowest candidates by B3LYP-D4 in C-PCM water, in PySCF, 3 runs (34 atoms): 802 to 846 s each on 16 vCPUs (AMD EPYC, Intel Xeon).", "vibrations by B3LYP-D4 in C-PCM water, in PySCF, 5 runs (34 atoms): 841 to 2,348 s each on 32 vCPUs (AMD EPYC, Intel Xeon).", "search by a learned potential (OrbMol-v2) plus a model of solvation, 3 runs (13 to 17 atoms): 125 to 483 s each on 16 vCPUs (AMD EPYC).", "relaxation of the lowest candidates by B3LYP-D4 in C-PCM water, in PySCF (17 atoms): 213 s on 8 vCPUs (AMD EPYC).", "vibrations by B3LYP-D4 in C-PCM water, in PySCF, 3 runs (13 to 17 atoms): 110 to 227 s each on 16 vCPUs (AMD EPYC, Intel Xeon).", "relaxation of the lowest candidates by B3LYP-D4 in C-PCM water, in PySCF, 4 runs (2 to 17 atoms): 12 to 272 s each on 4 vCPUs (AMD EPYC).", "search by a learned potential (OrbMol-v2) plus a model of solvation, 2 runs (2 to 6 atoms): 11 to 18 s each on 4 vCPUs (AMD EPYC).", "vibrations by B3LYP-D4 in C-PCM water, in PySCF, 2 runs (2 to 6 atoms): 7 to 21 s each on 4 vCPUs (AMD EPYC).", "def2-TZVPD single points in PySCF, in four functionals in SMD water, and in ωB97M-V also in C-PCM and a vacuum, 5 runs (34 atoms): 821 to 952 s each on 8 vCPUs (AMD EPYC, Intel Xeon).", "def2-TZVPD single points in PySCF, in four functionals in SMD water, and in ωB97M-V also in C-PCM and a vacuum, 5 runs (2 to 17 atoms): 11 to 256 s each on 4 vCPUs (AMD EPYC)."]}